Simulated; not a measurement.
{"formula": "CdSnAs2", "space_group": "I-42d", "property": "lattice thermal conductivity", "of": {"temperature_K": 300}, "method": {"name": "the phonons' Boltzmann equation with three-phonon, four-phonon and isotope scattering but none by electrons, and wave-like tunnelling between branches, on forces from r²SCAN+rVV10", "program": "The DFT code, phono3py 4.13 and FourPhonon 1.3, with our own scripts for the force constants", "known_error": "In our test of r²SCAN near 300 K on 44 crystals that are bonded in three dimensions, it lay typically 13% above single crystals' measured values and 50% above polycrystals', and one in ten was off by a factor of 2. None of those was a metal or a magnet, or held hydrogen."}, "notes": ["The crystal is taken as perfectly ordered, and any mixing of its elements on one kind of site, as in a solid solution, would usually lower the conductivity, and greatly if their masses differ widely.", "The conductivity is a mean over directions, for the perfect lattice as it is at 0 K, whether or not that survives to this temperature.", "The force constants were fitted to the forces in 140 randomly displaced supercells, without the long-range forces of Born charges, which need a gap.", "The strongest bonds set the cubic forces' share, which says little of a loosely held atom.", "The carriers' medians are weighted by the heat that each mode carries, and that of the free path needn't be the product of the other two. These medians follow whichever modes still carry the heat, so more scattering can raise them.", "Branches are counted from the lowest at each wavevector.", "The phonons' mesh has 1,210 wavevectors, and a listed mode's share of the heat is that of all its equivalent wavevectors together. The modes nearest Γ also stand for the longer waves that the mesh misses, so their shares, and those of the lowest frequencies, depend on the mesh. The four-phonon rates are sampled at random, so the lifetime and share of a mode that is scattered mostly that way can be far off.", "Tunnelling between branches is in the conductivity, and is left out of the shares of the heat and of the medians. Tunnelling isn't calculated again for any figure in grains, with one isotope or without four-phonon scattering.", "The grains' walls are taken to scatter every phonon.", "The heat capacity and the diffusivity too are the vibrations' alone.", "The supercells' electrons are smeared by 0.2 eV, which weakens any anomaly that comes from the Fermi surface.", "Wavevectors q are in the reciprocal axes of the conventional cell.", "The values leave out spin–orbit coupling."], "caution": "The crystal's structure or ground state is in some doubt; see the notes after the results.", "values": {"conductivity_W_per_m_K": 8.0, "conductivity_by_axis_W_per_m_K": {"a": 8.1, "b": 8.1, "c": 8.0}, "isotopically_pure_conductivity_W_per_m_K": 8.2, "conductivity_in_100_nm_grains_W_per_m_K": 3.1, "lattice_thermal_diffusivity_mm2_per_s": 5.7, "isochoric_heat_capacity_MJ_per_m3_K": 1.41, "heat_carriers": {"median_free_path_nm": 230, "median_speed_km_per_s": 2.1, "median_lifetime_ps": 98, "percent_of_heat_capacity_that_carries_half_the_heat": 0.57}, "frequency_below_which_heat_is_carried_cm-1": {"50%": 29, "90%": 76}, "percent_of_heat_by_frequency_cm-1": {"0 to 20": 32, "20 to 40": 44, "40 to 60": 10, "60 to 80": 6, "80 to 100": 3, "100 to 120": 4, "over 120": 2}, "percent_of_heat_by_branch": {"1": 30, "2": 30, "3": 19, "4": 1, "5": 4, "6": 3, "7 to 24": 14}, "modes_that_carry_the_most_heat": [{"branch": 3, "at": "q = (1/11, 0, 0)", "equivalent_wavevectors": 4, "frequency_cm-1": 19, "speed_km_per_s": 3.7, "lifetime_ps": 290, "percent_of_heat": 5.4}, {"branch": 2, "at": "q = (1/11, 0, 0)", "equivalent_wavevectors": 4, "frequency_cm-1": 12, "speed_km_per_s": 2.3, "lifetime_ps": 640, "percent_of_heat": 4.6}, {"branch": 1, "at": "q = (1/11, 0, 0)", "equivalent_wavevectors": 4, "frequency_cm-1": 11, "speed_km_per_s": 2.3, "lifetime_ps": 520, "percent_of_heat": 3.8}, {"branch": 3, "at": "q = (1/11, 0, 1/5)", "equivalent_wavevectors": 8, "frequency_cm-1": 30, "speed_km_per_s": 3.9, "lifetime_ps": 89, "percent_of_heat": 3.4}, {"branch": 2, "at": "q = (1/11, 0, 1/5)", "equivalent_wavevectors": 8, "frequency_cm-1": 18, "speed_km_per_s": 2.3, "lifetime_ps": 240, "percent_of_heat": 3.1}, {"branch": 3, "at": "q = (1/11, 1/11, 0)", "equivalent_wavevectors": 4, "frequency_cm-1": 29, "speed_km_per_s": 3.9, "lifetime_ps": 160, "percent_of_heat": 2.9}, {"branch": 3, "at": "q = (0, 0, 1/5)", "equivalent_wavevectors": 2, "frequency_cm-1": 21, "speed_km_per_s": 3.7, "lifetime_ps": 250, "percent_of_heat": 2.7}, {"branch": 2, "at": "q = (1/11, 1/11, 0)", "equivalent_wavevectors": 4, "frequency_cm-1": 17, "speed_km_per_s": 2.3, "lifetime_ps": 370, "percent_of_heat": 2.4}], "heat_capacity_weighted_anharmonic_linewidth_percent_of_frequency": 1.3, "cubic_forces_at_classical_thermal_displacements_percent_of_harmonic": 19, "four_phonon_percent_of_heat_carrying_phonons_scattering": 22, "tunnelling_percent_of_conductivity": 2}, "measured": ["The measured thermal conductivity of the lattice is 7.5 W/(m K), at 300 K, on a polycrystal (quoted by Parker and Singh, arXiv:1203.1802, 2012).", "Defects scatter too, so a real sample's value tends to lie below a perfect crystal's.", "Measured: thermal conductivity 4 W/(m K) (chalcopyrite, 300 K).", "Measured: thermal conductivity 4 W/(m K) (298 K)."], "structure": {"cell": {"a": 6.116, "c": 11.964}, "sites": [["Cd", "4a", 0, 0, 0], ["Sn", "4b", 0, 0, 0.5], ["As", "8d", 0.2541, 0.25, 0.125]], "relaxed_in": "r²SCAN+rVV10", "starting_structure": "a calculated one from the Materials Project"}, "ground_state": {"method": "r²SCAN+rVV10", "program": "dft", "energy_above_hull_meV_per_atom": 0, "magnetic_order": "none"}, "notes_on_the_results": {"notes": ["In r²SCAN+rVV10 the crystal has no gap, or one of under 0.1 eV. Heat that electrons carry, which is most of a good metal's, is left out, and so is their scattering of phonons. In our test, InAs, InSb and black phosphorus, whose calculated gaps are under 0.1 eV, came within 13% of their measured conductivities. Cu, TiC and θ-TaN came within 15% of the lattice's part in published calculations that have that scattering, but W was 4 times as high. Al was about 2 to 3.5 times as high as published even without it. TiN, HfN, TaC and NbC, which were checked for their high values, were 4 to 9 times as high as published lattice parts.", "The conductivity would be 34% higher without four-phonon scattering, and 1% lower in the relaxation-time approximation.", "Our own correction for the longest sound waves, which phono3py's mesh samples poorly, gives 15% of the conductivity.", "A separate calculation of its harmonic spectrum, by frozen waves, found no imaginary mode at its own wavevectors.", "The remaining notes are on the crystal's structure and ground state.", "The ground state's bands, in r²SCAN+rVV10, touch or overlap only slightly, and that functional can close a real gap."]}, "run_times": {"this_property": ["Drawing of randomly displaced supercells: 1 s on 4 vCPUs (AMD EPYC).", "r²SCAN+rVV10 single point, 144 runs: from 12 s (24 atoms, 32 k-points) to 75 s (40 atoms, 60 k-points) on 16 vCPUs (AMD EPYC), summing to 66 min.", "phono3py and FourPhonon, phonon Boltzmann transport with three-phonon scattering and randomly sampled four-phonon processes, after a fit of force constants to given forces (8 atoms, 1,210 three-phonon q-points): 2.9 min on 16 vCPUs (AMD EPYC).", "Together these used 18 vCPU-hours."]}}